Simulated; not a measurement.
{"formula": "Al2O3", "space_group": "R-3c", "property": "the electronic and static permittivities, Born charges and optical vibrations at Γ", "method": {"name": "the dielectric response, starting from the crystal as relaxed in BLYP", "program": "our DFT code", "run_in": "BLYP", "as_run": ["Our DFT code calculated the response to a field and the vibrations at Γ by perturbation theory in BLYP, for the relaxed crystal."], "by_quantity": ["birefringence: BLYP, of the electrons alone, at long wavelengths; in size", "refractive index: BLYP, of the electrons alone, at long wavelengths"], "in_general": "Perturbation theory gives the electronic permittivity and, except in most magnets, the Born charges. Where it can't take the ground state's functional, another stands in. Harmonic vibrations give the ions' part. Against measurements, r²SCAN's electronic permittivity was typically 5% off (HSE06's 2%), at worst 31% high or 66% low, and the top frequency 3%. Across 120 crystals, r²SCAN's static permittivity was typically 4% off below 20, and 21% above. Our DFT code gives the electrons' response and force constants. A repeat uses VASP. Our own scripts take slopes where runs give only forces or Berry phases, impose symmetry and sum rules, find the modes, and apply Gonze and Lee's formulas."}, "notes": ["Our DFT code calculated the response to a field and the vibrations at Γ by perturbation theory in BLYP, for the relaxed crystal."], "structure": {"cell": {"a": 4.833, "c": 13.203}, "sites": [["Al", "12c", 0, 0, 0.1475], ["O", "18e", 0.3064, 0, 0.25]], "relaxed_in": "BLYP", "starting_structure": "a measured one from the Crystallography Open Database"}, "values": {"electronic_permittivity": 3.2, "static_permittivity": 11.5, "refractive_index": 1.79, "birefringence": 0.008, "lowest_optical_vibration_at_Γ_in_cm⁻¹": 273, "highest_vibration_at_Γ_without_the_longitudinal_shift_in_cm⁻¹": 713, "highest_vibration_at_Γ_with_the_longitudinal_shift_in_cm⁻¹": 855}, "notes_on_the_results": {"notes": ["Electronic permittivity ε∞, with the ions held: 3.21 in the plane of a and b and 3.18 along c, with a mean of 3.20. Well below the gap and above the vibrations, the mean gives a refractive index of 1.790, and the birefringence is 0.008, with the lower index for a field along c.", "Born charges in e, as means over directions: Al +3.00, O −2.00 (principal values −2.27, −2.11 and −1.63).", "Static permittivity, with the ions free and the cell held: 10.6 in the plane of a and b and 13.4 along c, with a mean of 11.5. Of the 8.33 that the ions add to the mean, 2.93 comes from the vibration at 365 cm⁻¹ (kinetic energy 60% O and 40% Al), 2.41 from that at 407 cm⁻¹ (54% O and 46% Al) and 2.24 from that at 520 cm⁻¹ (71% O and 29% Al). The lowest vibration that adds 0.1 or more is at 350 cm⁻¹ (69% Al and 31% O), and adds 0.18. The polar vibrations' mean frequency, weighted by what each adds and taken over inverse squares, is 416 cm⁻¹.", "Optical vibrations at Γ, without the longitudinal shift, run from 273 to 713 cm⁻¹, and number 27. The lowest one's kinetic energy is 98% Al, and the highest one's 98% O. With the field that a long polar wave brings, the highest frequency in any direction is 855 cm⁻¹, and that vibration's kinetic energy is 54% O and 46% Al."]}, "run_times": {"this_calculation": ["Our DFT code, BLYP DFPT Γ-point phonons, permittivity and Born charges with their ground state (10 atoms, 100 k-points, 144-point k-mesh for the field's response in a reduced basis): 2.9 min on 4 vCPUs (Intel Xeon)."]}}